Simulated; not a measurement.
{"formula": "ZnCoF6", "space_group": "P-31c", "property": "a calculation that gave no result", "of": {"calculation": "magnetocrystalline anisotropy", "settings": {"functional": "r2SCAN", "self-consistent": false}}, "method": {"name": "magnetocrystalline anisotropy, for the crystal as relaxed in r²SCAN+U (U = 2.3 eV on Co)", "program": "dft"}, "notes": ["The remaining notes are on the crystal's structure and ground state.", "In our tests on five chlorides and bromides, the gap in r²SCAN with a U was up to 1.5 eV too narrow. We have tested no fluoride, whose gap may be several eV too narrow.", "r²SCAN+U can choose the wrong magnetic order, or give one to a crystal that really has none."], "caution": "The crystal's structure or ground state is in some doubt; see the notes after the results.", "structure": {"cell": {"a": 4.792, "c": 8.855}, "sites": [["Zn", "2c", "1/3", "2/3", 0.25], ["Co", "2b", 0, 0, 0], ["F", "12i", 0.0105, 0.311, 0.1163]], "relaxed_in": "r²SCAN+U (U = 2.3 eV on Co)", "starting_structure": "a calculated one from the Alexandria database"}, "ground_state": {"method": "r²SCAN+U", "program": "dft", "energy_above_hull_meV_per_atom": 9, "magnetic_order": "antiferromagnetic"}, "notes_on_the_results": {"notes": ["The anisotropy is not settled, since second variation couldn't be solved, and self-consistent runs alone aren't made for an order of so low a symmetry. The finest k-mesh has 54 points, with a smearing of 0.05 eV.", "The remaining notes are on the crystal's structure and ground state.", "The crystal lies 9 meV per atom above another structure of this formula, one from the Materials Project in space group R-3."]}, "run_times": {"this_calculation": ["r²SCAN single point with force-theorem magnetic anisotropy, stopped by an error (32 atoms, 45 k-points, spin-polarised): 65 s on 16 vCPUs (AMD EPYC).", "r²SCAN single point, 2 runs (32 atoms, spin-polarised): 21 s (45 k-points) and 34 s (54 k-points) on 16 vCPUs (AMD EPYC).", "pymatgen, Ewald sums of magnetic dipoles: 1 s on 4 vCPUs (AMD EPYC).", "Together these used 32 vCPU-minutes."]}}